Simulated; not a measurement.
{"series": "On surfaces of ZrF₄, TiCl₄ hands one Cl to a metal atom, and leaves with one of the surface's halogen atoms", "what_changes": "the face or the site", "about": "These values are gathered from the members' own records, and the series may have further members that aren't given here. A pair of members is compared in the methods that have both. The methods disagree on it if two put it in opposite orders, each by more than any stated margin, and it's otherwise too close to tell if one is within that margin. Signs are counted likewise. A percentage is null where the mean size is within the margin. Agreement between methods doesn't show that they're right.", "quantities": [{"quantity": "the barrier from the lowest earlier minimum on the surface to the saddle, in eV", "methods_and_checks": ["A model of a step in thermal atomic layer etching. Materials and reagents are varied systematically, so this pair needn't be a known or workable etch. A star marks what is bound to the surface. Each gas is the one written molecule, though some would condense or form dimers, as those of Al and Ga do strongly. Plane-wave PAW DFT on slabs in the DFT code, with no zero-point terms. A learned potential proposed the structures, r²SCAN+rVV10 converged them, and any other method is a single point on those. This sort missed our check against the temperatures at which chlorosilanes begin to exchange Cl for F on fluoride powders, which tests only an order. Over 14 cases, the path's highest point over the free reagent in r²SCAN+rVV10 put 16 of 22 like pairs (73%) in the measured order, where the mark was 75% and chance gives 50%. No other reagent or sort of surface was tested. Si(CH₃)₄, which doesn't react, lay above SiCl₄ on 5 of the 5 fluorides that have both values, where the mark was 5 of 6. No single step's measured barrier was found. RPBE has no dispersion term, so can put a state that dispersion binds, as it does a large adsorbed molecule, far too high. The methods' agreement is therefore also counted without it. A search with twice the effort and another seed led DFT to a highest saddle or a product over 0.1 eV lower in 8 of 28 repeated cases (by up to 1.19 eV), and to another sort of outcome in 3. On bare oxides alone, it found a lower one in 4 of 7. "], "members": [{"member": "amorphous ZrF₄", "note": "F* + TiCl₄ → Cl* + TiFCl₃. Ti goes to a terminal F of the same Zr atom. The Ti–F bond is already made at the path's start, and its forming may have a barrier. In r²SCAN+rVV10 this path's own products lie 0.6 eV above the saddle. Its own record lists a doubt.", "r²SCAN+rVV10": 0.02, "HSE06-D3(BJ)": 0.03, "rev-vdW-DF2": 0.03, "RPBE": 0.06, "ωB97M-V": 0.0}, {"member": "β-ZrF₄(-111)", "note": "No reliable value was found."}, {"member": "β-ZrF₄(100)", "note": "F* + TiCl₄ → Cl* + TiFCl₃. Ti goes to a terminal F of the same Zr atom. The Ti–F bond is already made at the path's start, and its forming may have a barrier. In r²SCAN+rVV10 this path's own products lie 0.6 eV above the saddle. Its own record lists a doubt. Its saddle is very loose, or another motion's.", "r²SCAN+rVV10": 0.45, "HSE06-D3(BJ)": 0.43, "rev-vdW-DF2": 0.37, "RPBE": 0.28, "ωB97M-V": 0.43}, {"member": "β-ZrF₄(100) with one added ZrF₄ unit", "note": "F* + TiCl₄ → Cl* + TiFCl₃. Ti goes to a terminal F of the same Zr atom. The Ti–F bond is already made at the path's start, and its forming may have a barrier. In r²SCAN+rVV10 this path's own products lie 1.0 eV above the saddle. Its path's highest saddle is another motion's."}], "agreement": {"margin": 0.03, "all methods but RPBE": {"on_each_member's_sign": {"agree": 1, "disagree": 0, "too_close_to_tell": 1}, "on_each_pair's_order": {"agree": 1, "disagree": 0}}, "all methods": {"on_each_member's_sign": {"agree": 1, "disagree": 0, "too_close_to_tell": 1}, "on_each_pair's_order": {"agree": 1, "disagree": 0}}, "HSE06-D3(BJ) against r²SCAN+rVV10": {"on_each_member's_sign": {"agree": 1, "disagree": 0, "too_close_to_tell": 1}, "on_each_pair's_order": {"agree": 1, "disagree": 0}, "mean_difference": -0.005, "mean_absolute_difference_as_percent_of_the_mean_size": 6.4, "mean_absolute_difference_in_changes_between_members_as_percent_of_their_mean_size": 7.0}, "rev-vdW-DF2 against r²SCAN+rVV10": {"on_each_member's_sign": {"agree": 1, "disagree": 0, "too_close_to_tell": 1}, "on_each_pair's_order": {"agree": 1, "disagree": 0}, "mean_difference": -0.035, "mean_absolute_difference_as_percent_of_the_mean_size": 19.1, "mean_absolute_difference_in_changes_between_members_as_percent_of_their_mean_size": 20.9}, "ωB97M-V against r²SCAN+rVV10": {"on_each_member's_sign": {"agree": 1, "disagree": 0, "too_close_to_tell": 1}, "on_each_pair's_order": {"agree": 1, "disagree": 0}, "mean_difference": -0.02, "mean_absolute_difference_as_percent_of_the_mean_size": 8.5, "mean_absolute_difference_in_changes_between_members_as_percent_of_their_mean_size": 0.0}, "RPBE against r²SCAN+rVV10": {"on_each_member's_sign": {"agree": 1, "disagree": 0, "too_close_to_tell": 1}, "on_each_pair's_order": {"agree": 1, "disagree": 0}, "mean_difference": -0.065, "mean_absolute_difference_as_percent_of_the_mean_size": 44.7, "mean_absolute_difference_in_changes_between_members_as_percent_of_their_mean_size": 48.8}}}, {"quantity": "the largest rise on the whole way from the reactants to the products, any desorption included, in eV", "methods_and_checks": ["A model of a step in thermal atomic layer etching. Materials and reagents are varied systematically, so this pair needn't be a known or workable etch. A star marks what is bound to the surface. Each gas is the one written molecule, though some would condense or form dimers, as those of Al and Ga do strongly. Plane-wave PAW DFT on slabs in the DFT code, with no zero-point terms. A learned potential proposed the structures, r²SCAN+rVV10 converged them, and any other method is a single point on those. This sort missed our check against the temperatures at which chlorosilanes begin to exchange Cl for F on fluoride powders, which tests only an order. Over 14 cases, the path's highest point over the free reagent in r²SCAN+rVV10 put 16 of 22 like pairs (73%) in the measured order, where the mark was 75% and chance gives 50%. No other reagent or sort of surface was tested. Si(CH₃)₄, which doesn't react, lay above SiCl₄ on 5 of the 5 fluorides that have both values, where the mark was 5 of 6. No single step's measured barrier was found. RPBE has no dispersion term, so can put a state that dispersion binds, as it does a large adsorbed molecule, far too high. The methods' agreement is therefore also counted without it. A search with twice the effort and another seed led DFT to a highest saddle or a product over 0.1 eV lower in 8 of 28 repeated cases (by up to 1.19 eV), and to another sort of outcome in 3. On bare oxides alone, it found a lower one in 4 of 7. "], "members": [{"member": "amorphous ZrF₄", "note": "F* + TiCl₄ → Cl* + TiFCl₃. Ti goes to a terminal F of the same Zr atom. The Ti–F bond is already made at the path's start, and its forming may have a barrier. In r²SCAN+rVV10 this path's own products lie 0.6 eV above the saddle. Its own record lists a doubt.", "r²SCAN+rVV10": 0.68, "HSE06-D3(BJ)": 0.62, "rev-vdW-DF2": 0.39, "RPBE": 0.78, "ωB97M-V": 0.65}, {"member": "β-ZrF₄(-111)", "note": "F* + TiCl₄ → Cl* + TiFCl₃. Ti goes to a terminal F of the same Zr atom. The Ti–F bond is already made at the path's start, and its forming may have a barrier. In r²SCAN+rVV10 this path's own products lie 0.3 eV above the saddle.", "r²SCAN+rVV10": 0.74, "HSE06-D3(BJ)": 0.7, "rev-vdW-DF2": 0.42, "RPBE": 1.06, "ωB97M-V": 0.73}, {"member": "β-ZrF₄(100)", "note": "F* + TiCl₄ → Cl* + TiFCl₃. Ti goes to a terminal F of the same Zr atom. The Ti–F bond is already made at the path's start, and its forming may have a barrier. In r²SCAN+rVV10 this path's own products lie 0.6 eV above the saddle. Its own record lists a doubt.", "r²SCAN+rVV10": 1.01, "HSE06-D3(BJ)": 0.95, "rev-vdW-DF2": 0.61, "RPBE": 1.04, "ωB97M-V": 0.97}, {"member": "β-ZrF₄(100) with one added ZrF₄ unit", "note": "F* + TiCl₄ → Cl* + TiFCl₃. Ti goes to a terminal F of the same Zr atom. The Ti–F bond is already made at the path's start, and its forming may have a barrier. In r²SCAN+rVV10 this path's own products lie 1.0 eV above the saddle. Its starting surface lies 0.1 eV above its lowest form. Its own record lists a doubt.", "r²SCAN+rVV10": 1.23, "HSE06-D3(BJ)": 1.06, "rev-vdW-DF2": 0.73, "RPBE": 1.07, "ωB97M-V": 1.21}], "agreement": {"margin": 0.03, "all methods but RPBE": {"on_each_member's_sign": {"agree": 4, "disagree": 0}, "on_each_pair's_order": {"agree": 5, "disagree": 0, "too_close_to_tell": 1}}, "all methods": {"on_each_member's_sign": {"agree": 4, "disagree": 0}, "on_each_pair's_order": {"agree": 2, "disagree": 0, "too_close_to_tell": 4}}, "HSE06-D3(BJ) against r²SCAN+rVV10": {"on_each_member's_sign": {"agree": 4, "disagree": 0}, "on_each_pair's_order": {"agree": 6, "disagree": 0}, "mean_difference": -0.0825, "mean_absolute_difference_as_percent_of_the_mean_size": 9.0, "mean_absolute_difference_in_changes_between_members_as_percent_of_their_mean_size": 20.3}, "rev-vdW-DF2 against r²SCAN+rVV10": {"on_each_member's_sign": {"agree": 4, "disagree": 0}, "on_each_pair's_order": {"agree": 5, "disagree": 0, "too_close_to_tell": 1}, "mean_difference": -0.378, "mean_absolute_difference_as_percent_of_the_mean_size": 41.3, "mean_absolute_difference_in_changes_between_members_as_percent_of_their_mean_size": 37.0}, "ωB97M-V against r²SCAN+rVV10": {"on_each_member's_sign": {"agree": 4, "disagree": 0}, "on_each_pair's_order": {"agree": 6, "disagree": 0}, "mean_difference": -0.025, "mean_absolute_difference_as_percent_of_the_mean_size": 2.7, "mean_absolute_difference_in_changes_between_members_as_percent_of_their_mean_size": 5.2}, "RPBE against r²SCAN+rVV10": {"on_each_member's_sign": {"agree": 4, "disagree": 0}, "on_each_pair's_order": {"agree": 3, "disagree": 0, "too_close_to_tell": 3}, "mean_difference": 0.0725, "mean_absolute_difference_as_percent_of_the_mean_size": 16.7, "mean_absolute_difference_in_changes_between_members_as_percent_of_their_mean_size": 78.6}}}, {"quantity": "the saddle's energy from the gas, in eV", "methods_and_checks": ["A model of a step in thermal atomic layer etching. Materials and reagents are varied systematically, so this pair needn't be a known or workable etch. A star marks what is bound to the surface. Each gas is the one written molecule, though some would condense or form dimers, as those of Al and Ga do strongly. Plane-wave PAW DFT on slabs in the DFT code, with no zero-point terms. A learned potential proposed the structures, r²SCAN+rVV10 converged them, and any other method is a single point on those. This sort missed our check against the temperatures at which chlorosilanes begin to exchange Cl for F on fluoride powders, which tests only an order. Over 14 cases, the path's highest point over the free reagent in r²SCAN+rVV10 put 16 of 22 like pairs (73%) in the measured order, where the mark was 75% and chance gives 50%. No other reagent or sort of surface was tested. Si(CH₃)₄, which doesn't react, lay above SiCl₄ on 5 of the 5 fluorides that have both values, where the mark was 5 of 6. No single step's measured barrier was found. RPBE has no dispersion term, so can put a state that dispersion binds, as it does a large adsorbed molecule, far too high. The methods' agreement is therefore also counted without it. A search with twice the effort and another seed led DFT to a highest saddle or a product over 0.1 eV lower in 8 of 28 repeated cases (by up to 1.19 eV), and to another sort of outcome in 3. On bare oxides alone, it found a lower one in 4 of 7. "], "members": [{"member": "amorphous ZrF₄", "note": "F* + TiCl₄ → Cl* + TiFCl₃. Ti goes to a terminal F of the same Zr atom. The Ti–F bond is already made at the path's start, and its forming may have a barrier. In r²SCAN+rVV10 this path's own products lie 0.6 eV above the saddle. Its own record lists a doubt.", "r²SCAN+rVV10": -0.56, "HSE06-D3(BJ)": -0.54, "rev-vdW-DF2": -0.29, "RPBE": 0.57, "ωB97M-V": -0.54}, {"member": "β-ZrF₄(-111)", "note": "No reliable value was found."}, {"member": "β-ZrF₄(100)", "note": "F* + TiCl₄ → Cl* + TiFCl₃. Ti goes to a terminal F of the same Zr atom. The Ti–F bond is already made at the path's start, and its forming may have a barrier. In r²SCAN+rVV10 this path's own products lie 0.6 eV above the saddle. Its own record lists a doubt. Its saddle is very loose, or another motion's.", "r²SCAN+rVV10": -0.52, "HSE06-D3(BJ)": -0.49, "rev-vdW-DF2": -0.17, "RPBE": 1.04, "ωB97M-V": -0.51}, {"member": "β-ZrF₄(100) with one added ZrF₄ unit", "note": "F* + TiCl₄ → Cl* + TiFCl₃. Ti goes to a terminal F of the same Zr atom. The Ti–F bond is already made at the path's start, and its forming may have a barrier. In r²SCAN+rVV10 this path's own products lie 1.0 eV above the saddle. Its path's highest saddle is another motion's."}], "agreement": {"margin": 0.03, "all methods but RPBE": {"on_each_member's_sign": {"agree": 2, "disagree": 0}, "on_each_pair's_order": {"agree": 0, "disagree": 0, "too_close_to_tell": 1}}, "all methods": {"on_each_member's_sign": {"agree": 0, "disagree": 2}, "on_each_pair's_order": {"agree": 0, "disagree": 0, "too_close_to_tell": 1}}, "HSE06-D3(BJ) against r²SCAN+rVV10": {"on_each_member's_sign": {"agree": 2, "disagree": 0}, "on_each_pair's_order": {"agree": 1, "disagree": 0}, "mean_difference": 0.025, "mean_absolute_difference_as_percent_of_the_mean_size": 4.6, "mean_absolute_difference_in_changes_between_members_as_percent_of_their_mean_size": 25.0}, "rev-vdW-DF2 against r²SCAN+rVV10": {"on_each_member's_sign": {"agree": 2, "disagree": 0}, "on_each_pair's_order": {"agree": 1, "disagree": 0}, "mean_difference": 0.31, "mean_absolute_difference_as_percent_of_the_mean_size": 57.4, "mean_absolute_difference_in_changes_between_members_as_percent_of_their_mean_size": 200.0}, "ωB97M-V against r²SCAN+rVV10": {"on_each_member's_sign": {"agree": 2, "disagree": 0}, "on_each_pair's_order": {"agree": 0, "disagree": 0, "too_close_to_tell": 1}, "mean_difference": 0.015, "mean_absolute_difference_as_percent_of_the_mean_size": 2.8, "mean_absolute_difference_in_changes_between_members_as_percent_of_their_mean_size": 25.0}, "RPBE against r²SCAN+rVV10": {"on_each_member's_sign": {"agree": 0, "disagree": 2}, "on_each_pair's_order": {"agree": 1, "disagree": 0}, "mean_difference": 1.34, "mean_absolute_difference_as_percent_of_the_mean_size": 249.1, "mean_absolute_difference_in_changes_between_members_as_percent_of_their_mean_size": 1075.0}}}, {"quantity": "the adsorption energy, in eV", "methods_and_checks": ["A model of a step in thermal atomic layer etching. Materials and reagents are varied systematically, so this pair needn't be a known or workable etch. A star marks what is bound to the surface. Each gas is the one written molecule, though some would condense or form dimers, as those of Al and Ga do strongly. Plane-wave PAW DFT on slabs in the DFT code, with no zero-point terms. A learned potential proposed the structures, r²SCAN+rVV10 converged them, and any other method is a single point on those. This sort missed our check against the temperatures at which chlorosilanes begin to exchange Cl for F on fluoride powders, which tests only an order. Over 14 cases, the path's highest point over the free reagent in r²SCAN+rVV10 put 16 of 22 like pairs (73%) in the measured order, where the mark was 75% and chance gives 50%. No other reagent or sort of surface was tested. Si(CH₃)₄, which doesn't react, lay above SiCl₄ on 5 of the 5 fluorides that have both values, where the mark was 5 of 6. No single step's measured barrier was found. RPBE has no dispersion term, so can put a state that dispersion binds, as it does a large adsorbed molecule, far too high. The methods' agreement is therefore also counted without it. A search with twice the effort and another seed led DFT to a highest saddle or a product over 0.1 eV lower in 8 of 28 repeated cases (by up to 1.19 eV), and to another sort of outcome in 3. On bare oxides alone, it found a lower one in 4 of 7. "], "members": [{"member": "amorphous ZrF₄", "note": "F* + TiCl₄ → Cl* + TiFCl₃. The gas is bound as an adduct, by its Ti to the surface's F. A ligand has all but passed to the surface. Its own record lists a doubt.", "r²SCAN+rVV10": -0.58, "HSE06-D3(BJ)": -0.57, "rev-vdW-DF2": -0.32, "RPBE": 0.5, "ωB97M-V": -0.54}, {"member": "β-ZrF₄(-111)", "note": "F* + TiCl₄ → Cl* + TiFCl₃. The gas is bound as an adduct, by its Ti to the surface's F.", "r²SCAN+rVV10": -0.52, "HSE06-D3(BJ)": -0.61, "rev-vdW-DF2": -0.33, "RPBE": 0.51, "ωB97M-V": -0.54}, {"member": "β-ZrF₄(100)", "note": "F* + TiCl₄ → Cl* + TiFCl₃. The gas is bound as an adduct, by its Ti to the surface's F. A ligand has all but passed to the surface. Its own record lists a doubt.", "r²SCAN+rVV10": -0.97, "HSE06-D3(BJ)": -0.92, "rev-vdW-DF2": -0.54, "RPBE": 0.77, "ωB97M-V": -0.94}, {"member": "β-ZrF₄(100) with one added ZrF₄ unit", "note": "F* + TiCl₄ → Cl* + TiFCl₃. The gas is bound as an adduct, by its Ti to the surface's F. Its starting surface lies 0.1 eV above its lowest form. Its own record lists a doubt.", "r²SCAN+rVV10": -1.16, "HSE06-D3(BJ)": -1.0, "rev-vdW-DF2": -0.62, "RPBE": 1.02, "ωB97M-V": -1.15}], "agreement": {"margin": 0.03, "all methods but RPBE": {"on_each_member's_sign": {"agree": 4, "disagree": 0}, "on_each_pair's_order": {"agree": 5, "disagree": 1}}, "all methods": {"on_each_member's_sign": {"agree": 0, "disagree": 4}, "on_each_pair's_order": {"agree": 0, "disagree": 6}}, "HSE06-D3(BJ) against r²SCAN+rVV10": {"on_each_member's_sign": {"agree": 4, "disagree": 0}, "on_each_pair's_order": {"agree": 5, "disagree": 1}, "mean_difference": 0.0325, "mean_absolute_difference_as_percent_of_the_mean_size": 9.6, "mean_absolute_difference_in_changes_between_members_as_percent_of_their_mean_size": 34.2}, "rev-vdW-DF2 against r²SCAN+rVV10": {"on_each_member's_sign": {"agree": 4, "disagree": 0}, "on_each_pair's_order": {"agree": 5, "disagree": 0, "too_close_to_tell": 1}, "mean_difference": 0.355, "mean_absolute_difference_as_percent_of_the_mean_size": 44.0, "mean_absolute_difference_in_changes_between_members_as_percent_of_their_mean_size": 52.8}, "ωB97M-V against r²SCAN+rVV10": {"on_each_member's_sign": {"agree": 4, "disagree": 0}, "on_each_pair's_order": {"agree": 5, "disagree": 0, "too_close_to_tell": 1}, "mean_difference": 0.015, "mean_absolute_difference_as_percent_of_the_mean_size": 3.1, "mean_absolute_difference_in_changes_between_members_as_percent_of_their_mean_size": 8.7}, "RPBE against r²SCAN+rVV10": {"on_each_member's_sign": {"agree": 0, "disagree": 4}, "on_each_pair's_order": {"agree": 0, "disagree": 5, "too_close_to_tell": 1}, "mean_difference": 1.51, "mean_absolute_difference_as_percent_of_the_mean_size": 186.7, "mean_absolute_difference_in_changes_between_members_as_percent_of_their_mean_size": 177.9}}}, {"quantity": "the reaction energy, in eV", "methods_and_checks": ["A model of a step in thermal atomic layer etching. Materials and reagents are varied systematically, so this pair needn't be a known or workable etch. A star marks what is bound to the surface. Each gas is the one written molecule, though some would condense or form dimers, as those of Al and Ga do strongly. Plane-wave PAW DFT on slabs in the DFT code, with no zero-point terms. A learned potential proposed the structures, r²SCAN+rVV10 converged them, and any other method is a single point on those. This sort missed our check against the temperatures at which chlorosilanes begin to exchange Cl for F on fluoride powders, which tests only an order. Over 14 cases, the path's highest point over the free reagent in r²SCAN+rVV10 put 16 of 22 like pairs (73%) in the measured order, where the mark was 75% and chance gives 50%. No other reagent or sort of surface was tested. Si(CH₃)₄, which doesn't react, lay above SiCl₄ on 5 of the 5 fluorides that have both values, where the mark was 5 of 6. No single step's measured barrier was found. RPBE has no dispersion term, so can put a state that dispersion binds, as it does a large adsorbed molecule, far too high. The methods' agreement is therefore also counted without it. A search with twice the effort and another seed led DFT to a highest saddle or a product over 0.1 eV lower in 8 of 28 repeated cases (by up to 1.19 eV), and to another sort of outcome in 3. On bare oxides alone, it found a lower one in 4 of 7. "], "members": [{"member": "amorphous ZrF₄", "note": "F* + TiCl₄ → Cl* + TiFCl₃. Its own record lists a doubt.", "r²SCAN+rVV10": 0.04, "HSE06-D3(BJ)": 0.04, "rev-vdW-DF2": 0.07, "RPBE": 0.1, "ωB97M-V": 0.04}, {"member": "β-ZrF₄(-111)", "note": "F* + TiCl₄ → Cl* + TiFCl₃.", "r²SCAN+rVV10": 0.06, "HSE06-D3(BJ)": 0.05, "rev-vdW-DF2": 0.09, "RPBE": 0.1, "ωB97M-V": 0.06}, {"member": "β-ZrF₄(100)", "note": "F* + TiCl₄ → Cl* + TiFCl₃. Its own record lists a doubt.", "r²SCAN+rVV10": 0.04, "HSE06-D3(BJ)": 0.04, "rev-vdW-DF2": 0.07, "RPBE": 0.13, "ωB97M-V": 0.03}, {"member": "β-ZrF₄(100) with one added ZrF₄ unit", "note": "F* + TiCl₄ → Cl* + TiFCl₃. The surfaces before and after are each in the lowest form that was found with the ligand on that atom, and not the path's own. Any moves count from a rebuilt surface, 0.06 eV below the prepared one in r²SCAN+rVV10, in which the Zr atom has 6 F as neighbours. r²SCAN+rVV10 chose those forms, and in rev-vdW-DF2, RPBE and HSE06-D3(BJ) the path's own starting surface is lower, and in rev-vdW-DF2, RPBE and HSE06-D3(BJ) the path's own product is lower. Its own record lists a doubt.", "r²SCAN+rVV10": 0.04, "rev-vdW-DF2": 0.07, "RPBE": 0.08, "HSE06-D3(BJ)": 0.04, "ωB97M-V": 0.04}], "agreement": {"margin": 0.03, "all methods but RPBE": {"on_each_member's_sign": {"agree": 3, "disagree": 0, "too_close_to_tell": 1}, "on_each_pair's_order": {"agree": 0, "disagree": 0, "too_close_to_tell": 6}}, "all methods": {"on_each_member's_sign": {"agree": 3, "disagree": 0, "too_close_to_tell": 1}, "on_each_pair's_order": {"agree": 0, "disagree": 0, "too_close_to_tell": 6}}, "HSE06-D3(BJ) against r²SCAN+rVV10": {"on_each_member's_sign": {"agree": 4, "disagree": 0}, "on_each_pair's_order": {"agree": 0, "disagree": 0, "too_close_to_tell": 6}, "mean_difference": -0.0025, "mean_absolute_difference_as_percent_of_the_mean_size": 5.6, "mean_absolute_difference_in_changes_between_members_as_percent_of_their_mean_size": null}, "rev-vdW-DF2 against r²SCAN+rVV10": {"on_each_member's_sign": {"agree": 4, "disagree": 0}, "on_each_pair's_order": {"agree": 0, "disagree": 0, "too_close_to_tell": 6}, "mean_difference": 0.03, "mean_absolute_difference_as_percent_of_the_mean_size": 66.7, "mean_absolute_difference_in_changes_between_members_as_percent_of_their_mean_size": null}, "ωB97M-V against r²SCAN+rVV10": {"on_each_member's_sign": {"agree": 3, "disagree": 0, "too_close_to_tell": 1}, "on_each_pair's_order": {"agree": 0, "disagree": 0, "too_close_to_tell": 6}, "mean_difference": -0.0025, "mean_absolute_difference_as_percent_of_the_mean_size": 5.6, "mean_absolute_difference_in_changes_between_members_as_percent_of_their_mean_size": null}, "RPBE against r²SCAN+rVV10": {"on_each_member's_sign": {"agree": 4, "disagree": 0}, "on_each_pair's_order": {"agree": 0, "disagree": 0, "too_close_to_tell": 6}, "mean_difference": 0.0575, "mean_absolute_difference_as_percent_of_the_mean_size": 127.8, "mean_absolute_difference_in_changes_between_members_as_percent_of_their_mean_size": null}}}]}